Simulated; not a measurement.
{"material": "Pt₃In on Si(001)", "family": "metallic compounds on silicon and germanium", "design": {"semiconductor": "Si", "face": "(001)", "contact": "Pt3In"}, "name": "Pt₃In on Si(001)", "semiconductor": "Si", "semiconductor_face": "(001)", "contact": "Pt3In", "contact_structure": "relaxed from COD 9009698", "contact_space_group": "Pm-3m", "spin": "none, so any magnetic order is left out", "terminating_element": null, "segregated_element": null, "method": "Periodic cells of alternating semiconductor and contact, each with two interfaces and its own orientation of the contact, which takes the strain. The learned potential PET-MAD chose each cell's endings and arrangement. Our DFT code then relaxed all but the semiconductor's middle in r²SCAN (PAW, 480 eV). A barrier joins r²SCAN's Fermi level to the bulk's HSE06 band edges through the electrostatic potential in that middle, with spin–orbit coupling in the valence edge. It and the interface energy are means of the cell's two interfaces. The interface energy is against the bulk semiconductor and the strained contact, whose strain energy is the learned potential's, at the chemical potentials given, and against the pure element for any added atoms. A relaxation has settled once its forces are under 0.12 eV/Å and the next step promises under 0.03 eV, or once they are under 0.35 eV/Å and two steps have gained under 0.03 eV.", "check_against_measurements": {"summary": "This method failed its comparison with measurements on such contacts. Against published barriers of 12 compound contacts on Si and Ge, half of them sputtered nitrides and most with one reading, it was 0.30 eV off (root mean square). The difference between two contacts was 0.36 eV off, which is worse than the 0.26 eV of predicting none, and had the right sign in only 7 of 18 pairs that differ by 0.2 eV or more. Three of the nitrides, including the worst miss, had an amorphous layer at the interface, which the calculation lacks, but it fails without them too. SiGe and interface energies are unchecked. So these values are this method's, and aren't known to be a real contact's.", "properties": {}}, "notes": ["every interface is clean and at 0 K; the search lets the outer 3 to 4 Å of each crystal mix, which for a reactive metal can take up most or all of the contact, as that may be only 11 Å thick", "the search is short and can miss the lowest arrangement, and the barriers have no image lowering or band bending", "the k-mesh is shifted to leave out the zone's centre, so states at a band's very edge aren't sampled; a negative barrier means that the Fermi level lies in the band, and its size is rough", "VASP supplied the band edges' small steps from the k-mesh to the true extrema, and the spin–orbit shift"], "caution": "Some of these results are doubtful; see the notes after them.", "electron_barrier_eV": 0.62, "hole_barrier_eV": 0.5, "hse06_band_gap_eV": 1.12, "interface_energy_J_per_m2": -1.25, "values_are": "means over the cells", "cells_without_a_result": 0, "barrier_standard_error_eV": 0.07, "barrier_standard_error_is": "from the 0.14 eV by which such a contact's cells usually scatter", "chemical_potentials_against_the_elements_eV": {"Si": 0.0, "Pt": -0.29, "In": -0.87}, "cells": [{"contact_face": "(100)", "contact_strains_percent": [-4.2, -4.2], "area_angstrom2": 59.2, "formula": "In12Pt52Si79", "electron_barrier_eV": 0.45, "hole_barrier_eV": 0.66, "interface_energy_J_per_m2": -1.58, "rough_electron_barriers_at_the_semiconductors_upper_and_lower_faces_from_the_field_in_its_middle_eV": [0.57, 0.34], "k_mesh": [4, 4, 1], "largest_force_eV_per_angstrom": 0.091, "relaxation_settled": true, "thickest_mixed_layer_angstrom": 3.9, "contact_atoms": 64, "contact_atoms_over_3.6_angstrom_from_the_semiconductors": 27, "structure_from_the_learned_potential": {"lattice_angstrom": [[7.693, 0.0, 0.0], [0.0, 7.693, 0.0], [2.351, -0.724, 43.147]], "species": ["Pt", "Pt", "Pt", "Pt", "Pt", "Si", "Pt", "Pt", "Si", "Si", "Pt", "Si", "Pt", "Pt", "Si", "Si", "Pt", "Si", "Pt", "Pt", "Si", "Pt", "Si", "Si", "Si", "Si", "Si", "Si", "Si", "Si", "Si", "Si", "Si", "Si", "Si", "Si", "Si", "Si", "Si", "Si", "Si", "Si", "Si", "Si", "Si", "Si", "Si", "Si", "Si", "Si", "Si", "Si", "Si", "Si", "Si", "Si", "Si", "Si", "Si", "Si", "Si", "Si", "Si", "Si", "Si", "Si", "Si", "Si", "Si", "Si", "Si", "Si", "Si", "Si", "Si", "Si", "Si", "Si", "Si", "Si", "Si", "Si", "Si", "Si", "Si", "Si", "Pt", "Pt", "Pt", "Pt", "Si", "Si", "Si", "Pt", "Pt", "Pt", "Pt", "Si", "Si", "Pt", "Pt", "Si", "Si", "Pt", "Pt", "Pt", "Pt", "In", "In", "In", "In", "Pt", "Pt", "Pt", "Pt", "Pt", "Pt", "Pt", "Pt", "In", "In", "In", "In", "Pt", "Pt", "Pt", "Pt", "Pt", "Pt", "Pt", "Pt", "Pt", "Pt", "Pt", "Pt", "In", "In", "In", "In", "Pt", "Pt", "Pt", "Pt"], "cartesian_positions_angstrom": [[1.648, 5.982, -15.812], [3.84, 4.332, -15.751], [3.435, 0.354, -15.669], [5.713, 2.253, -15.683], [5.758, 6.606, -15.573], [2.44, 2.443, -15.476], [0.446, 0.858, -15.295], [0.416, 3.616, -15.102], [5.899, 4.47, -14.572], [6.077, 0.636, -13.941], [3.696, 6.115, -13.636], [1.969, 0.104, -13.629], [3.953, 2.13, -13.593], [7.649, 6.258, -13.605], [1.78, 4.665, -13.482], [5.456, 3.784, -12.364], [0.076, 3.996, -11.773], [3.949, 7.485, -11.685], [3.272, 4.072, -11.652], [5.852, 1.298, -11.627], [0.069, 7.512, -11.598], [2.021, 1.281, -11.559], [0.075, 2.215, -10.287], [3.882, 2.299, -10.231], [0.02, 5.679, -10.156], [3.804, 5.754, -10.11], [5.826, 1.93, -8.901], [1.969, 1.89, -8.865], [5.771, 5.761, -8.842], [1.904, 5.789, -8.774], [5.762, 0.008, -7.517], [5.788, 3.852, -7.487], [1.938, 3.84, -7.486], [1.906, 0.013, -7.45], [3.861, 3.833, -6.125], [3.85, 0.011, -6.125], [0.013, 3.835, -6.122], [-0.025, 0.015, -6.119], [3.846, 5.77, -4.76], [3.846, 1.923, -4.76], [0.0, 5.77, -4.76], [0.0, 1.923, -4.76], [5.77, 1.923, -3.4], [5.77, 5.77, -3.4], [1.923, 1.923, -3.4], [1.923, 5.77, -3.4], [5.77, 3.846, -2.04], [5.77, 7.693, -2.04], [1.923, 3.846, -2.04], [1.923, 7.693, -2.04], [0.0, 0.0, -0.68], [0.0, 3.846, -0.68], [3.846, 0.0, -0.68], [3.846, 3.846, -0.68], [0.0, 1.923, 0.68], [0.0, 5.77, 0.68], [3.846, 1.923, 0.68], [3.846, 5.77, 0.68], [1.923, 5.77, 2.04], [1.923, 1.923, 2.04], [5.77, 5.77, 2.04], [5.77, 1.923, 2.04], [1.923, 7.693, 3.4], [1.923, 3.846, 3.4], [5.77, 7.693, 3.4], [5.77, 3.846, 3.4], [3.846, 3.846, 4.76], [3.846, 0.0, 4.76], [0.0, 3.846, 4.76], [0.0, 0.0, 4.76], [3.847, 5.765, 6.116], [3.806, 1.927, 6.15], [7.722, 5.754, 6.109], [7.699, 1.94, 6.129], [5.792, 5.769, 7.427], [5.763, 1.99, 7.451], [1.938, 5.711, 7.52], [1.888, 1.938, 7.585], [5.825, 0.03, 8.703], [1.726, 7.619, 8.826], [5.834, 3.908, 8.857], [1.982, 3.874, 9.024], [4.029, 3.754, 10.337], [-0.02, 3.819, 10.332], [7.449, 7.516, 10.425], [4.466, 7.475, 10.593], [2.154, 0.21, 11.105], [6.018, 5.667, 11.211], [7.499, 1.83, 11.702], [4.404, 1.845, 11.755], [5.961, 3.549, 12.464], [2.108, 6.149, 12.633], [2.096, 2.197, 12.642], [3.63, 4.31, 12.764], [0.613, 4.272, 12.812], [4.358, 7.039, 13.299], [7.588, 7.036, 13.313], [5.958, 1.051, 14.275], [5.968, 5.86, 14.588], [0.698, 1.718, 14.695], [3.515, 1.714, 14.701], [2.132, 3.914, 14.754], [2.109, 7.308, 14.778], [5.953, 3.514, 14.798], [2.112, 5.528, 16.56], [5.96, 1.51, 16.702], [5.967, 5.533, 16.893], [0.224, 3.491, 16.918], [4.012, 3.498, 16.923], [3.98, 7.461, 16.939], [0.254, 7.471, 16.942], [0.217, 5.477, 18.973], [0.204, 1.641, 18.964], [4.028, 5.477, 18.978], [4.041, 1.64, 18.957], [2.121, 3.557, 18.894], [2.121, 7.412, 18.934], [5.968, 3.552, 18.974], [5.968, 7.407, 18.97], [0.192, 3.558, 21.054], [0.199, 7.41, 21.06], [4.051, 3.564, 21.058], [4.043, 7.404, 21.061], [2.116, 5.477, 21.085], [2.131, 1.647, 21.031], [5.972, 5.491, 21.091], [5.959, 1.629, 21.112], [0.195, 5.489, 23.173], [0.201, 1.634, 23.171], [4.047, 5.482, 23.167], [4.035, 1.638, 23.197], [2.112, 3.554, 23.146], [2.12, 7.415, 23.145], [5.97, 3.552, 23.202], [5.963, 7.418, 23.209], [0.252, 3.527, 25.252], [0.2, 7.457, 25.249], [3.992, 3.591, 25.228], [4.019, 7.341, 25.252], [2.061, 5.502, 25.295], [2.167, 1.618, 25.332], [6.033, 5.489, 25.312], [5.879, 1.644, 25.389]]}, "structure_relaxed_in_r2scan": {"lattice_angstrom": [[7.693, 0.0, 0.0], [0.0, 7.693, 0.0], [2.306, -0.72, 43.22]], "species": ["Pt", "Pt", "Pt", "Pt", "Pt", "Si", "Pt", "Pt", "Si", "Si", "Pt", "Si", "Pt", "Pt", "Si", "Si", "Pt", "Si", "Pt", "Pt", "Si", "Pt", "Si", "Si", "Si", "Si", "Si", "Si", "Si", "Si", "Si", "Si", "Si", "Si", "Si", "Si", "Si", "Si", "Si", "Si", "Si", "Si", "Si", "Si", "Si", "Si", "Si", "Si", "Si", "Si", "Si", "Si", "Si", "Si", "Si", "Si", "Si", "Si", "Si", "Si", "Si", "Si", "Si", "Si", "Si", "Si", "Si", "Si", "Si", "Si", "Si", "Si", "Si", "Si", "Si", "Si", "Si", "Si", "Si", "Si", "Si", "Si", "Si", "Si", "Si", "Si", "Pt", "Pt", "Pt", "Pt", "Si", "Si", "Si", "Pt", "Pt", "Pt", "Pt", "Si", "Si", "Pt", "Pt", "Si", "Si", "Pt", "Pt", "Pt", "Pt", "In", "In", "In", "In", "Pt", "Pt", "Pt", "Pt", "Pt", "Pt", "Pt", "Pt", "In", "In", "In", "In", "Pt", "Pt", "Pt", "Pt", "Pt", "Pt", "Pt", "Pt", "Pt", "Pt", "Pt", "Pt", "In", "In", "In", "In", "Pt", "Pt", "Pt", "Pt"], "cartesian_positions_angstrom": [[1.655, 6.022, -15.873], [3.802, 4.295, -15.698], [3.494, 0.376, -15.642], [5.762, 2.256, -15.792], [5.777, 6.534, -15.619], [2.379, 2.397, -15.495], [0.44, 0.85, -15.307], [0.447, 3.692, -15.162], [5.889, 4.415, -14.555], [6.002, 0.623, -14.058], [3.685, 6.148, -13.658], [1.931, 0.077, -13.627], [4.034, 2.262, -13.649], [7.674, 6.24, -13.592], [1.841, 4.666, -13.517], [5.612, 3.76, -12.299], [0.223, 4.074, -11.769], [3.897, 7.45, -11.694], [3.381, 4.116, -11.68], [5.797, 1.251, -11.735], [0.044, 7.507, -11.589], [2.015, 1.288, -11.57], [-0.004, 2.262, -10.346], [3.84, 2.35, -10.239], [0.031, 5.723, -10.113], [3.823, 5.775, -10.081], [5.789, 1.947, -8.928], [1.902, 1.85, -8.908], [5.782, 5.764, -8.813], [1.916, 5.769, -8.746], [5.764, 0.026, -7.524], [5.769, 3.848, -7.476], [1.929, 3.803, -7.502], [1.91, 0.004, -7.445], [3.843, 3.828, -6.125], [3.856, 0.015, -6.128], [0.007, 3.828, -6.128], [-0.025, 0.018, -6.121], [3.846, 5.77, -4.76], [3.846, 1.923, -4.76], [0.0, 5.77, -4.76], [0.0, 1.923, -4.76], [5.77, 1.923, -3.4], [5.77, 5.77, -3.4], [1.923, 1.923, -3.4], [1.923, 5.77, -3.4], [5.77, 3.846, -2.04], [5.77, 7.693, -2.04], [1.923, 3.846, -2.04], [1.923, 7.693, -2.04], [0.0, 0.0, -0.68], [0.0, 3.846, -0.68], [3.846, 0.0, -0.68], [3.846, 3.846, -0.68], [0.0, 1.923, 0.68], [0.0, 5.77, 0.68], [3.846, 1.923, 0.68], [3.846, 5.77, 0.68], [1.923, 5.77, 2.04], [1.923, 1.923, 2.04], [5.77, 5.77, 2.04], [5.77, 1.923, 2.04], [1.923, 7.693, 3.4], [1.923, 3.846, 3.4], [5.77, 7.693, 3.4], [5.77, 3.846, 3.4], [3.846, 3.846, 4.76], [3.846, 0.0, 4.76], [0.0, 3.846, 4.76], [0.0, 0.0, 4.76], [3.852, 5.764, 6.12], [3.782, 1.93, 6.135], [7.71, 5.748, 6.115], [7.68, 1.941, 6.11], [5.783, 5.78, 7.458], [5.738, 2.017, 7.422], [1.936, 5.683, 7.501], [1.861, 1.923, 7.558], [5.833, 0.073, 8.683], [1.674, 7.593, 8.778], [5.756, 3.897, 8.876], [1.902, 3.837, 8.997], [3.902, 3.669, 10.309], [-0.082, 3.903, 10.323], [7.5, 7.591, 10.381], [4.589, 7.485, 10.624], [2.266, 0.315, 11.009], [6.188, 5.783, 11.389], [7.605, 1.916, 11.685], [4.447, 1.873, 11.78], [5.999, 3.57, 12.5], [2.15, 6.231, 12.494], [2.148, 2.241, 12.623], [3.662, 4.387, 12.669], [0.65, 4.382, 12.819], [4.389, 7.055, 13.392], [7.665, 7.058, 13.523], [6.004, 1.016, 14.413], [5.972, 5.787, 14.598], [0.764, 1.793, 14.683], [3.554, 1.786, 14.696], [2.156, 3.916, 14.742], [2.17, 7.348, 14.752], [6.004, 3.432, 14.837], [2.139, 5.569, 16.495], [5.974, 1.524, 16.815], [5.975, 5.475, 16.895], [0.268, 3.505, 16.958], [4.004, 3.504, 16.962], [4.02, 7.434, 16.991], [0.242, 7.428, 16.966], [0.222, 5.459, 19.027], [0.206, 1.63, 18.984], [4.041, 5.458, 19.034], [4.054, 1.635, 19.002], [2.133, 3.553, 18.927], [2.127, 7.394, 18.959], [5.978, 3.547, 19.033], [5.981, 7.381, 19.024], [0.194, 3.553, 21.097], [0.204, 7.394, 21.102], [4.056, 3.542, 21.112], [4.045, 7.404, 21.094], [2.129, 5.467, 21.118], [2.118, 1.639, 21.048], [5.967, 5.482, 21.15], [5.972, 1.618, 21.158], [0.197, 5.475, 23.207], [0.202, 1.632, 23.209], [4.052, 5.475, 23.208], [4.043, 1.622, 23.226], [2.12, 3.542, 23.178], [2.13, 7.417, 23.164], [5.977, 3.542, 23.272], [5.968, 7.402, 23.266], [0.229, 3.498, 25.318], [0.212, 7.464, 25.273], [4.002, 3.61, 25.262], [4.001, 7.303, 25.3], [2.021, 5.479, 25.323], [2.193, 1.635, 25.37], [6.068, 5.48, 25.42], [5.832, 1.621, 25.468]]}}, {"contact_face": "(100)", "contact_strains_percent": [-4.2, -4.2], "area_angstrom2": 74.0, "formula": "In15Pt56Si89", "electron_barrier_eV": 0.74, "hole_barrier_eV": 0.37, "interface_energy_J_per_m2": -1.47, "depth_of_the_deepest_atom_whose_bonding_differs_from_the_bulks_angstrom": 4.1, "k_mesh": [4, 4, 1], "largest_force_eV_per_angstrom": 0.091, "relaxation_settled": true, "thickest_mixed_layer_angstrom": 3.6, "contact_atoms": 71, "contact_atoms_over_3.6_angstrom_from_the_semiconductors": 30, "structure_from_the_learned_potential": {"lattice_angstrom": [[3.846, 7.693, 0.0], [-7.693, 3.846, 0.0], [-0.307, 2.033, 39.071]], "species": ["In", "In", "In", "Pt", "In", "Pt", "In", "Pt", "Pt", "Pt", "Si", "Si", "Pt", "Si", "Si", "Si", "Pt", "Pt", "Pt", "Pt", "Pt", "Si", "Si", "Pt", "Si", "Pt", "Pt", "Pt", "Pt", "Si", "Si", "Si", "Si", "Si", "Si", "Si", "Si", "Si", "Si", "Si", "Si", "Si", "Si", "Si", "Si", "Si", "Si", "Si", "Si", "Si", "Si", "Si", "Si", "Si", "Si", "Si", "Si", "Si", "Si", "Si", "Si", "Si", "Si", "Si", "Si", "Si", "Si", "Si", "Si", "Si", "Si", "Si", "Si", "Si", "Si", "Si", "Si", "Si", "Si", "Si", "Si", "Si", "Si", "Si", "Si", "Si", "Si", "Si", "Si", "Si", "Si", "Si", "Si", "Si", "Si", "Si", "Si", "Si", "Si", "Si", "Pt", "Si", "Pt", "Pt", "Pt", "Pt", "Pt", "Si", "Si", "Pt", "Si", "Si", "Pt", "Si", "Pt", "Si", "Si", "Si", "Si", "Pt", "Pt", "Pt", "In", "In", "In", "In", "Pt", "In", "Pt", "Pt", "Pt", "Pt", "Pt", "Pt", "Pt", "Pt", "Pt", "Pt", "Pt", "Pt", "In", "In", "In", "In", "In", "Pt", "Pt", "Pt", "Pt", "Pt", "Pt", "Pt", "Pt", "Pt", "Pt", "Pt", "Pt", "Pt", "Pt", "Pt"], "cartesian_positions_angstrom": [[-0.086, 2.845, -15.396], [-5.344, 3.397, -15.45], [0.716, 8.419, -15.382], [-4.896, 6.323, -15.416], [-5.035, 8.988, -15.188], [-0.033, 5.619, -15.313], [-2.274, 7.264, -15.1], [3.51, 7.779, -14.982], [-2.813, 4.303, -14.954], [-1.112, 9.154, -13.448], [-4.009, 5.604, -13.338], [-3.22, 10.28, -13.246], [-0.94, 3.887, -13.002], [0.404, 6.139, -13.061], [-3.229, 3.095, -12.824], [0.084, 1.284, -12.835], [-5.979, 6.933, -12.8], [1.565, 8.444, -12.646], [-1.98, 6.47, -12.341], [-5.46, 4.096, -12.052], [2.496, 5.671, -12.054], [-4.059, 7.357, -11.369], [-0.33, 8.03, -11.137], [-2.582, 9.169, -11.056], [0.249, 3.581, -10.951], [0.017, 5.816, -10.373], [-3.711, 2.469, -10.315], [-0.004, 1.349, -10.25], [-3.819, 5.379, -10.212], [-4.191, 10.548, -10.045], [-1.9, 1.942, -8.909], [-1.885, 5.772, -8.911], [-5.747, 5.676, -8.912], [-1.696, 9.634, -8.86], [1.729, 5.837, -8.774], [-5.748, 7.669, -7.55], [-1.872, 3.857, -7.508], [-1.891, 7.691, -7.521], [-5.781, 3.83, -7.462], [1.837, 7.761, -7.431], [-0.043, 7.702, -6.08], [-3.816, 3.841, -6.14], [-3.834, 7.696, -6.164], [-7.728, 3.843, -6.126], [0.04, 3.844, -6.134], [0.0, 9.616, -4.76], [-3.846, 5.77, -4.76], [-3.846, 9.616, -4.76], [0.0, 1.923, -4.76], [0.0, 5.77, -4.76], [1.923, 5.77, -3.4], [-1.923, 1.923, -3.4], [-1.923, 5.77, -3.4], [-1.923, 9.616, -3.4], [-5.77, 5.77, -3.4], [1.923, 7.693, -2.04], [-1.923, 3.846, -2.04], [-1.923, 7.693, -2.04], [-5.77, 3.846, -2.04], [-5.77, 7.693, -2.04], [-3.846, 7.693, -0.68], [-7.693, 3.846, -0.68], [0.0, 3.846, -0.68], [0.0, 7.693, -0.68], [-3.846, 3.846, -0.68], [-3.846, 9.616, 0.68], [0.0, 1.923, 0.68], [0.0, 5.77, 0.68], [0.0, 9.616, 0.68], [-3.846, 5.77, 0.68], [-1.923, 5.77, 2.04], [-1.923, 9.616, 2.04], [-5.77, 5.77, 2.04], [1.923, 5.77, 2.04], [-1.923, 1.923, 2.04], [-1.923, 7.693, 3.4], [-5.77, 3.846, 3.4], [-5.77, 7.693, 3.4], [1.923, 7.693, 3.4], [-1.923, 3.846, 3.4], [0.0, 3.846, 4.76], [0.0, 7.693, 4.76], [-3.846, 3.846, 4.76], [-3.846, 7.693, 4.76], [-3.846, 11.539, 4.76], [0.033, 5.764, 6.089], [-0.036, 9.613, 6.112], [-3.836, 5.781, 6.121], [-3.82, 9.601, 6.174], [-0.052, 1.934, 6.132], [-5.796, 5.792, 7.444], [-1.863, 5.686, 7.451], [-1.998, 1.996, 7.494], [1.913, 5.752, 7.507], [-1.887, 9.605, 7.554], [2.074, 7.762, 8.778], [1.696, 3.817, 8.883], [-5.752, 3.981, 8.942], [-1.866, 7.451, 8.994], [-2.074, 3.864, 8.956], [0.275, 6.388, 9.713], [-3.94, 6.701, 9.947], [-1.231, 9.51, 9.963], [-0.007, 0.6, 10.296], [-0.191, 3.668, 10.386], [-3.913, 4.364, 10.407], [-5.17, 8.578, 11.08], [-3.234, 10.029, 11.28], [1.9, 7.188, 11.31], [-2.507, 7.624, 11.767], [-0.889, 5.676, 11.731], [-4.047, 2.488, 12.035], [-5.848, 5.628, 12.169], [-0.517, 2.035, 12.169], [-2.033, 3.855, 12.796], [-3.511, 5.743, 12.923], [-5.969, 3.356, 13.117], [-0.722, 7.807, 13.226], [-5.488, 7.713, 13.209], [1.445, 8.774, 13.18], [0.967, 5.966, 13.265], [-3.148, 5.328, 15.244], [2.707, 7.359, 15.249], [-2.8, 8.052, 15.214], [-0.532, 4.659, 15.239], [-3.389, 2.612, 15.315], [-2.335, 10.717, 15.403], [-5.922, 5.664, 15.327], [2.219, 4.523, 15.401], [-0.102, 7.561, 15.443], [0.31, 0.689, 17.434], [-1.966, 3.731, 17.389], [-4.275, 6.818, 17.364], [1.092, 6.043, 17.442], [-1.207, 9.125, 17.428], [-4.65, 4.135, 17.45], [0.678, 3.341, 17.404], [-1.588, 6.415, 17.399], [-3.916, 9.534, 17.421], [1.504, 8.745, 17.427], [-5.828, 5.665, 19.532], [-0.425, 4.879, 19.563], [-2.738, 7.983, 19.495], [2.628, 7.215, 19.553], [-3.491, 2.577, 19.519], [-2.372, 10.67, 19.52], [-0.828, 2.2, 19.57], [-3.094, 5.307, 19.505], [2.258, 4.485, 19.504], [-0.054, 7.568, 19.543], [0.315, 0.622, 21.746], [-1.946, 3.763, 21.703], [-4.246, 6.814, 21.596], [1.096, 6.042, 21.632], [-1.213, 9.145, 21.604], [-4.637, 4.108, 21.538], [0.748, 3.303, 21.698], [-1.624, 6.454, 21.659], [-3.886, 9.52, 21.573], [1.481, 8.753, 21.753]]}, "structure_relaxed_in_r2scan": {"lattice_angstrom": [[3.846, 7.693, 0.0], [-7.693, 3.846, 0.0], [-0.111, 2.056, 39.134]], "species": ["In", "In", "In", "Pt", "In", "Pt", "In", "Pt", "Pt", "Pt", "Si", "Si", "Pt", "Si", "Si", "Si", "Pt", "Pt", "Pt", "Pt", "Pt", "Si", "Si", "Pt", "Si", "Pt", "Pt", "Pt", "Pt", "Si", "Si", "Si", "Si", "Si", "Si", "Si", "Si", "Si", "Si", "Si", "Si", "Si", "Si", "Si", "Si", "Si", "Si", "Si", "Si", "Si", "Si", "Si", "Si", "Si", "Si", "Si", "Si", "Si", "Si", "Si", "Si", "Si", "Si", "Si", "Si", "Si", "Si", "Si", "Si", "Si", "Si", "Si", "Si", "Si", "Si", "Si", "Si", "Si", "Si", "Si", "Si", "Si", "Si", "Si", "Si", "Si", "Si", "Si", "Si", "Si", "Si", "Si", "Si", "Si", "Si", "Si", "Si", "Si", "Si", "Si", "Pt", "Si", "Pt", "Pt", "Pt", "Pt", "Pt", "Si", "Si", "Pt", "Si", "Si", "Pt", "Si", "Pt", "Si", "Si", "Si", "Si", "Pt", "Pt", "Pt", "In", "In", "In", "In", "Pt", "In", "Pt", "Pt", "Pt", "Pt", "Pt", "Pt", "Pt", "Pt", "Pt", "Pt", "Pt", "Pt", "In", "In", "In", "In", "In", "Pt", "Pt", "Pt", "Pt", "Pt", "Pt", "Pt", "Pt", "Pt", "Pt", "Pt", "Pt", "Pt", "Pt", "Pt"], "cartesian_positions_angstrom": [[-0.179, 2.793, -15.388], [-5.456, 3.333, -15.483], [0.59, 8.313, -15.371], [-4.995, 6.227, -15.326], [-5.112, 8.911, -15.257], [-0.104, 5.543, -15.337], [-2.368, 7.179, -15.085], [3.397, 7.72, -15.04], [-2.89, 4.119, -14.984], [-1.277, 9.113, -13.485], [-4.016, 5.454, -13.323], [-3.344, 10.272, -13.254], [-1.017, 3.77, -12.958], [0.288, 6.019, -13.099], [-3.291, 2.935, -12.86], [-0.047, 1.247, -12.914], [-6.028, 6.746, -12.66], [1.445, 8.26, -12.67], [-2.021, 6.362, -12.286], [-5.464, 3.974, -12.06], [2.407, 5.56, -12.109], [-4.061, 7.321, -11.393], [-0.432, 8.025, -11.204], [-2.652, 9.167, -11.02], [0.173, 3.659, -10.93], [-0.034, 5.864, -10.274], [-3.673, 2.402, -10.288], [-0.003, 1.418, -10.252], [-3.864, 5.357, -10.216], [-4.319, 10.615, -10.214], [-1.89, 1.924, -8.853], [-1.958, 5.773, -8.875], [-5.752, 5.677, -8.872], [-1.668, 9.618, -8.865], [1.732, 5.855, -8.745], [-5.746, 7.671, -7.548], [-1.888, 3.85, -7.496], [-1.903, 7.7, -7.515], [-5.78, 3.81, -7.461], [1.845, 7.76, -7.396], [-0.051, 7.696, -6.073], [-3.823, 3.838, -6.126], [-3.838, 7.698, -6.151], [-7.715, 3.838, -6.115], [0.033, 3.851, -6.135], [0.0, 9.616, -4.76], [-3.846, 5.77, -4.76], [-3.846, 9.616, -4.76], [0.0, 1.923, -4.76], [0.0, 5.77, -4.76], [1.923, 5.77, -3.4], [-1.923, 1.923, -3.4], [-1.923, 5.77, -3.4], [-1.923, 9.616, -3.4], [-5.77, 5.77, -3.4], [1.923, 7.693, -2.04], [-1.923, 3.846, -2.04], [-1.923, 7.693, -2.04], [-5.77, 3.846, -2.04], [-5.77, 7.693, -2.04], [-3.846, 7.693, -0.68], [-7.693, 3.846, -0.68], [0.0, 3.846, -0.68], [0.0, 7.693, -0.68], [-3.846, 3.846, -0.68], [-3.846, 9.616, 0.68], [0.0, 1.923, 0.68], [0.0, 5.77, 0.68], [0.0, 9.616, 0.68], [-3.846, 5.77, 0.68], [-1.923, 5.77, 2.04], [-1.923, 9.616, 2.04], [-5.77, 5.77, 2.04], [1.923, 5.77, 2.04], [-1.923, 1.923, 2.04], [-1.923, 7.693, 3.4], [-5.77, 3.846, 3.4], [-5.77, 7.693, 3.4], [1.923, 7.693, 3.4], [-1.923, 3.846, 3.4], [0.0, 3.846, 4.76], [0.0, 7.693, 4.76], [-3.846, 3.846, 4.76], [-3.846, 7.693, 4.76], [-3.846, 11.539, 4.76], [0.058, 5.765, 6.087], [-0.036, 9.615, 6.123], [-3.841, 5.783, 6.148], [-3.85, 9.608, 6.111], [-0.038, 1.93, 6.139], [-5.81, 5.794, 7.516], [-1.829, 5.692, 7.446], [-1.985, 1.969, 7.5], [1.951, 5.753, 7.483], [-1.958, 9.667, 7.492], [1.961, 7.71, 8.77], [1.671, 3.896, 8.907], [-5.816, 3.925, 8.975], [-2.17, 7.618, 8.754], [-2.068, 3.869, 8.898], [-0.056, 6.744, 9.697], [-3.987, 6.667, 9.902], [-1.199, 9.441, 9.975], [-0.075, 0.451, 10.346], [-0.22, 3.837, 10.361], [-3.906, 4.323, 10.346], [-5.056, 8.46, 11.172], [-3.152, 9.916, 11.306], [1.792, 6.934, 11.183], [-2.422, 7.477, 11.74], [-0.862, 5.648, 11.766], [-3.881, 2.433, 11.982], [-5.729, 5.52, 12.164], [-0.351, 2.144, 12.05], [-1.924, 3.797, 12.897], [-3.425, 5.681, 12.964], [-5.853, 3.264, 13.096], [-0.62, 7.852, 13.2], [-5.548, 7.595, 13.263], [1.669, 8.65, 12.898], [0.977, 5.888, 13.277], [-3.121, 5.208, 15.251], [2.796, 7.284, 15.214], [-2.724, 7.938, 15.252], [-0.48, 4.639, 15.307], [-3.273, 2.493, 15.277], [-2.247, 10.628, 15.357], [-5.877, 5.587, 15.392], [2.289, 4.472, 15.401], [-0.012, 7.501, 15.4], [0.384, 0.6, 17.464], [-1.929, 3.638, 17.412], [-4.21, 6.725, 17.378], [1.177, 5.974, 17.462], [-1.129, 9.041, 17.431], [-4.596, 4.037, 17.502], [0.734, 3.269, 17.437], [-1.514, 6.326, 17.423], [-3.837, 9.446, 17.444], [1.589, 8.659, 17.407], [-5.766, 5.578, 19.585], [-0.359, 4.808, 19.588], [-2.671, 7.898, 19.514], [2.702, 7.13, 19.586], [-3.433, 2.491, 19.55], [-2.318, 10.578, 19.582], [-0.775, 2.135, 19.607], [-3.024, 5.226, 19.563], [2.326, 4.383, 19.547], [0.022, 7.502, 19.554], [0.388, 0.55, 21.788], [-1.871, 3.695, 21.799], [-4.168, 6.745, 21.668], [1.17, 5.968, 21.66], [-1.151, 9.064, 21.658], [-4.556, 4.018, 21.596], [0.821, 3.253, 21.766], [-1.547, 6.392, 21.706], [-3.83, 9.433, 21.659], [1.551, 8.681, 21.759]]}}, {"contact_face": "(110)", "contact_strains_percent": [1.6, -4.2], "area_angstrom2": 88.8, "formula": "In16Pt57Si114", "electron_barrier_eV": 0.67, "hole_barrier_eV": 0.45, "interface_energy_J_per_m2": -0.99, "rough_electron_barriers_at_the_semiconductors_upper_and_lower_faces_from_the_field_in_its_middle_eV": [0.74, 0.59], "k_mesh": [4, 2, 1], "largest_force_eV_per_angstrom": 0.06, "relaxation_settled": true, "thickest_mixed_layer_angstrom": 4.7, "contact_atoms": 73, "contact_atoms_over_3.6_angstrom_from_the_semiconductors": 25, "structure_from_the_learned_potential": {"lattice_angstrom": [[7.693, 0.0, 0.0], [0.0, 11.539, 0.0], [-0.033, 4.23, 38.539]], "species": ["Pt", "Pt", "Pt", "Pt", "Pt", "Pt", "Pt", "Pt", "In", "In", "Pt", "Pt", "Pt", "In", "In", "Si", "Si", "Si", "Pt", "Pt", "Pt", "Pt", "Pt", "Pt", "Si", "Si", "Pt", "Si", "Si", "Pt", "Pt", "Pt", "Si", "Si", "Si", "Si", "Si", "Si", "Si", "Si", "Si", "Si", "Si", "Si", "Si", "Si", "Si", "Si", "Si", "Si", "Si", "Si", "Si", "Si", "Si", "Si", "Si", "Si", "Si", "Si", "Si", "Si", "Si", "Si", "Si", "Si", "Si", "Si", "Si", "Si", "Si", "Si", "Si", "Si", "Si", "Si", "Si", "Si", "Si", "Si", "Si", "Si", "Si", "Si", "Si", "Si", "Si", "Si", "Si", "Si", "Si", "Si", "Si", "Si", "Si", "Si", "Si", "Si", "Si", "Si", "Si", "Si", "Si", "Si", "Si", "Si", "Si", "Si", "Si", "Si", "Si", "Si", "Si", "Si", "Si", "Si", "Si", "Si", "Si", "Si", "Si", "Si", "Si", "Si", "Si", "Si", "Si", "Si", "Pt", "Si", "Si", "Si", "Si", "Si", "Pt", "Pt", "Pt", "Pt", "Si", "Pt", "In", "Pt", "Pt", "Pt", "Si", "Pt", "Si", "Si", "Pt", "Si", "In", "In", "In", "Pt", "Si", "Pt", "Pt", "Pt", "Pt", "Pt", "Pt", "Pt", "Pt", "Pt", "Pt", "Pt", "Pt", "In", "In", "In", "In", "Pt", "Pt", "Pt", "Pt", "Pt", "Pt", "Pt", "Pt", "Pt", "Pt", "Pt", "Pt", "In", "In", "In", "In"], "cartesian_positions_angstrom": [[7.666, 10.152, -15.647], [7.69, 1.519, -15.652], [3.801, 1.45, -15.637], [3.66, 4.385, -15.544], [3.82, 10.144, -15.561], [3.726, 7.256, -15.5], [0.085, 4.317, -15.391], [0.041, 7.31, -15.307], [5.589, 2.965, -14.163], [5.638, 8.691, -14.058], [1.963, 0.1, -14.064], [5.705, 0.142, -14.056], [5.618, 5.801, -13.932], [2.067, 8.698, -13.962], [2.447, 2.78, -13.695], [3.26, 5.753, -13.636], [0.258, 5.8, -13.493], [7.694, 1.218, -13.294], [7.693, 10.014, -12.951], [0.122, 3.49, -12.569], [3.993, 7.579, -12.069], [3.837, 0.451, -12.027], [4.12, 3.805, -11.705], [1.834, 5.676, -11.722], [6.089, 11.405, -11.665], [1.576, 11.471, -11.634], [6.238, 5.714, -11.157], [3.877, 9.755, -11.148], [6.261, 3.332, -10.862], [1.554, 9.192, -10.782], [6.199, 9.136, -10.774], [7.622, 1.33, -10.432], [0.275, 7.104, -10.434], [3.881, 5.841, -10.314], [3.752, 1.983, -10.229], [7.695, 10.574, -9.53], [1.821, 5.871, -8.995], [1.779, 1.953, -8.964], [5.711, 1.888, -8.872], [5.728, 5.788, -8.822], [5.132, 9.552, -8.684], [2.617, 9.593, -8.678], [1.818, 3.894, -7.61], [1.99, 0.052, -7.527], [5.733, 3.832, -7.509], [5.763, 11.504, -7.481], [2.047, 7.673, -7.467], [5.769, 7.677, -7.435], [3.859, 0.029, -6.093], [3.771, 3.858, -6.182], [3.888, 7.655, -6.049], [0.037, -0.019, -6.154], [-0.035, 3.854, -6.139], [0.059, 7.714, -6.151], [3.846, 1.923, -4.76], [3.846, 5.77, -4.76], [3.846, 9.616, -4.76], [0.0, 1.923, -4.76], [0.0, 5.77, -4.76], [0.0, 9.616, -4.76], [5.77, 9.616, -3.4], [5.77, 1.923, -3.4], [5.77, 5.77, -3.4], [1.923, 9.616, -3.4], [1.923, 1.923, -3.4], [1.923, 5.77, -3.4], [5.77, 11.539, -2.04], [5.77, 3.846, -2.04], [5.77, 7.693, -2.04], [1.923, 11.539, -2.04], [1.923, 3.846, -2.04], [1.923, 7.693, -2.04], [0.0, 7.693, -0.68], [0.0, 0.0, -0.68], [0.0, 3.846, -0.68], [3.846, 7.693, -0.68], [3.846, 0.0, -0.68], [3.846, 3.846, -0.68], [0.0, 9.616, 0.68], [0.0, 1.923, 0.68], [0.0, 5.77, 0.68], [3.846, 9.616, 0.68], [3.846, 1.923, 0.68], [3.846, 5.77, 0.68], [1.923, 5.77, 2.04], [1.923, 9.616, 2.04], [1.923, 1.923, 2.04], [5.77, 5.77, 2.04], [5.77, 9.616, 2.04], [5.77, 1.923, 2.04], [1.923, 7.693, 3.4], [1.923, 11.539, 3.4], [1.923, 3.846, 3.4], [5.77, 7.693, 3.4], [5.77, 11.539, 3.4], [5.77, 3.846, 3.4], [3.846, 3.846, 4.76], [3.846, 7.693, 4.76], [3.846, 0.0, 4.76], [0.0, 3.846, 4.76], [0.0, 7.693, 4.76], [0.0, 0.0, 4.76], [3.842, 5.772, 6.113], [3.831, 9.608, 6.126], [3.843, 1.927, 6.115], [7.715, 5.771, 6.114], [7.686, 9.618, 6.141], [7.687, 1.916, 6.142], [5.778, 5.808, 7.435], [1.94, 1.907, 7.496], [5.742, 1.94, 7.497], [5.743, 9.608, 7.495], [1.937, 5.737, 7.502], [1.922, 9.598, 7.518], [5.792, 3.919, 8.795], [5.718, 11.538, 8.847], [1.922, 3.81, 8.882], [1.913, 7.652, 8.874], [5.775, 7.676, 8.858], [1.974, 11.534, 8.882], [7.672, 0.122, 10.114], [3.889, 3.898, 10.179], [7.657, 3.797, 10.218], [3.85, 7.626, 10.219], [-0.008, 7.588, 10.245], [3.841, 11.455, 10.366], [4.926, 2.006, 11.344], [7.642, 9.672, 11.369], [7.32, 1.87, 11.594], [4.11, 9.44, 11.677], [7.586, 5.651, 11.687], [3.788, 5.826, 11.723], [2.018, 10.333, 12.542], [1.658, 2.384, 12.649], [3.668, 3.61, 12.661], [3.356, 0.742, 12.721], [5.995, 9.54, 13.106], [1.828, 5.692, 13.207], [7.197, 0.026, 13.243], [5.655, 5.547, 13.244], [0.599, 8.188, 13.592], [5.639, 1.792, 13.873], [0.033, 3.622, 13.891], [3.337, 9.018, 14.129], [3.829, 6.61, 14.519], [1.62, 11.497, 14.698], [7.553, 5.895, 14.837], [3.762, 1.316, 15.226], [5.892, 7.56, 15.258], [7.581, 1.548, 15.309], [5.556, 3.96, 15.68], [5.703, 10.306, 15.727], [2.002, 4.1, 15.703], [1.812, 7.182, 15.748], [1.859, 9.73, 16.314], [3.904, 5.719, 16.905], [3.863, 8.62, 17.042], [3.612, 11.412, 17.052], [7.758, 11.466, 17.062], [7.596, 8.656, 17.156], [3.701, 2.729, 17.166], [7.571, 5.683, 17.155], [7.664, 2.866, 17.224], [5.669, 4.277, 18.576], [5.698, 10.07, 18.591], [1.888, 4.342, 18.606], [1.864, 9.977, 18.709], [5.697, 1.324, 18.536], [5.684, 7.163, 18.611], [1.847, 1.367, 18.703], [1.892, 7.147, 18.638], [7.595, 11.473, 20.08], [7.608, 5.748, 20.037], [3.797, 11.448, 20.113], [3.804, 5.731, 20.038], [7.598, 2.824, 20.06], [7.588, 8.604, 20.141], [3.802, 2.792, 20.041], [3.823, 8.607, 20.102], [5.711, 1.343, 21.56], [5.696, 7.17, 21.556], [1.838, 1.368, 21.56], [1.854, 7.158, 21.514], [5.753, 10.044, 21.636], [5.709, 4.26, 21.486], [1.782, 10.074, 21.569], [1.864, 4.249, 21.451]]}, "structure_relaxed_in_r2scan": {"lattice_angstrom": [[7.693, 0.0, 0.0], [0.0, 11.539, 0.0], [-0.013, 4.249, 38.541]], "species": ["Pt", "Pt", "Pt", "Pt", "Pt", "Pt", "Pt", "Pt", "In", "In", "Pt", "Pt", "Pt", "In", "In", "Si", "Si", "Si", "Pt", "Pt", "Pt", "Pt", "Pt", "Pt", "Si", "Si", "Pt", "Si", "Si", "Pt", "Pt", "Pt", "Si", "Si", "Si", "Si", "Si", "Si", "Si", "Si", "Si", "Si", "Si", "Si", "Si", "Si", "Si", "Si", "Si", "Si", "Si", "Si", "Si", "Si", "Si", "Si", "Si", "Si", "Si", "Si", "Si", "Si", "Si", "Si", "Si", "Si", "Si", "Si", "Si", "Si", "Si", "Si", "Si", "Si", "Si", "Si", "Si", "Si", "Si", "Si", "Si", "Si", "Si", "Si", "Si", "Si", "Si", "Si", "Si", "Si", "Si", "Si", "Si", "Si", "Si", "Si", "Si", "Si", "Si", "Si", "Si", "Si", "Si", "Si", "Si", "Si", "Si", "Si", "Si", "Si", "Si", "Si", "Si", "Si", "Si", "Si", "Si", "Si", "Si", "Si", "Si", "Si", "Si", "Si", "Si", "Si", "Si", "Si", "Pt", "Si", "Si", "Si", "Si", "Si", "Pt", "Pt", "Pt", "Pt", "Si", "Pt", "In", "Pt", "Pt", "Pt", "Si", "Pt", "Si", "Si", "Pt", "Si", "In", "In", "In", "Pt", "Si", "Pt", "Pt", "Pt", "Pt", "Pt", "Pt", "Pt", "Pt", "Pt", "Pt", "Pt", "Pt", "In", "In", "In", "In", "Pt", "Pt", "Pt", "Pt", "Pt", "Pt", "Pt", "Pt", "Pt", "Pt", "Pt", "Pt", "In", "In", "In", "In"], "cartesian_positions_angstrom": [[7.635, 10.12, -15.667], [7.666, 1.541, -15.639], [3.781, 1.46, -15.583], [3.625, 4.371, -15.517], [3.796, 10.155, -15.573], [3.69, 7.25, -15.533], [0.05, 4.322, -15.336], [0.027, 7.296, -15.26], [5.569, 2.992, -14.132], [5.596, 8.698, -14.098], [1.92, 0.117, -14.053], [5.691, 0.162, -14.051], [5.588, 5.814, -13.943], [2.069, 8.719, -13.972], [2.464, 2.777, -13.624], [3.246, 5.787, -13.657], [0.222, 5.815, -13.438], [7.674, 1.257, -13.303], [7.656, 10.004, -12.969], [0.145, 3.515, -12.52], [4.009, 7.581, -12.075], [3.801, 0.398, -12.009], [4.1, 3.774, -11.648], [1.861, 5.641, -11.709], [6.077, 11.429, -11.693], [1.519, 11.443, -11.652], [6.234, 5.696, -11.218], [3.774, 9.722, -11.126], [6.245, 3.319, -10.857], [1.435, 9.189, -10.738], [6.114, 9.196, -10.801], [7.612, 1.346, -10.473], [0.292, 6.995, -10.375], [3.907, 5.856, -10.321], [3.755, 1.933, -10.205], [7.595, 10.618, -9.516], [1.855, 5.807, -8.977], [1.766, 1.935, -8.973], [5.721, 1.879, -8.852], [5.781, 5.79, -8.842], [5.078, 9.558, -8.697], [2.599, 9.593, -8.683], [1.85, 3.852, -7.594], [1.989, 0.047, -7.52], [5.756, 3.832, -7.501], [5.761, 11.484, -7.468], [2.051, 7.651, -7.482], [5.774, 7.681, -7.452], [3.852, 0.03, -6.088], [3.792, 3.854, -6.176], [3.892, 7.648, -6.06], [0.039, -0.015, -6.146], [-0.012, 3.853, -6.136], [0.061, 7.717, -6.157], [3.846, 1.923, -4.76], [3.846, 5.77, -4.76], [3.846, 9.616, -4.76], [0.0, 1.923, -4.76], [0.0, 5.77, -4.76], [0.0, 9.616, -4.76], [5.77, 9.616, -3.4], [5.77, 1.923, -3.4], [5.77, 5.77, -3.4], [1.923, 9.616, -3.4], [1.923, 1.923, -3.4], [1.923, 5.77, -3.4], [5.77, 11.539, -2.04], [5.77, 3.846, -2.04], [5.77, 7.693, -2.04], [1.923, 11.539, -2.04], [1.923, 3.846, -2.04], [1.923, 7.693, -2.04], [0.0, 7.693, -0.68], [0.0, 0.0, -0.68], [0.0, 3.846, -0.68], [3.846, 7.693, -0.68], [3.846, 0.0, -0.68], [3.846, 3.846, -0.68], [0.0, 9.616, 0.68], [0.0, 1.923, 0.68], [0.0, 5.77, 0.68], [3.846, 9.616, 0.68], [3.846, 1.923, 0.68], [3.846, 5.77, 0.68], [1.923, 5.77, 2.04], [1.923, 9.616, 2.04], [1.923, 1.923, 2.04], [5.77, 5.77, 2.04], [5.77, 9.616, 2.04], [5.77, 1.923, 2.04], [1.923, 7.693, 3.4], [1.923, 11.539, 3.4], [1.923, 3.846, 3.4], [5.77, 7.693, 3.4], [5.77, 11.539, 3.4], [5.77, 3.846, 3.4], [3.846, 3.846, 4.76], [3.846, 7.693, 4.76], [3.846, 0.0, 4.76], [0.0, 3.846, 4.76], [0.0, 7.693, 4.76], [0.0, 0.0, 4.76], [3.848, 5.774, 6.107], [3.825, 9.608, 6.126], [3.845, 1.925, 6.122], [7.73, 5.774, 6.106], [7.683, 9.62, 6.146], [7.692, 1.909, 6.147], [5.793, 5.808, 7.418], [1.941, 1.907, 7.506], [5.748, 1.943, 7.506], [5.734, 9.619, 7.499], [1.946, 5.733, 7.496], [1.919, 9.608, 7.524], [5.81, 3.933, 8.778], [5.705, 11.54, 8.869], [1.925, 3.818, 8.879], [1.93, 7.651, 8.86], [5.784, 7.675, 8.843], [1.973, 11.533, 8.898], [7.669, 0.105, 10.118], [3.912, 3.884, 10.156], [7.662, 3.808, 10.211], [3.86, 7.606, 10.212], [0.004, 7.587, 10.224], [3.825, 11.445, 10.414], [4.944, 2.028, 11.335], [7.716, 9.665, 11.365], [7.352, 1.878, 11.59], [4.148, 9.404, 11.679], [7.599, 5.675, 11.649], [3.824, 5.81, 11.69], [2.074, 10.347, 12.512], [1.668, 2.502, 12.636], [3.722, 3.632, 12.679], [3.296, 0.82, 12.705], [6.041, 9.505, 13.086], [1.859, 5.71, 13.181], [7.17, 0.036, 13.235], [5.696, 5.619, 13.213], [0.619, 8.18, 13.57], [5.635, 1.796, 13.881], [0.031, 3.63, 13.92], [3.358, 9.054, 14.122], [3.82, 6.652, 14.475], [1.597, 11.467, 14.687], [7.557, 5.911, 14.826], [3.786, 1.284, 15.219], [5.844, 7.518, 15.336], [7.546, 1.526, 15.31], [5.547, 3.962, 15.669], [5.717, 10.273, 15.73], [1.989, 4.092, 15.708], [1.807, 7.177, 15.72], [1.826, 9.739, 16.333], [3.888, 5.732, 16.862], [3.826, 8.638, 17.048], [3.617, 11.41, 17.059], [7.738, 11.465, 17.077], [7.604, 8.632, 17.194], [3.7, 2.708, 17.131], [7.556, 5.704, 17.142], [7.639, 2.861, 17.211], [5.648, 4.306, 18.577], [5.688, 10.062, 18.608], [1.875, 4.35, 18.605], [1.853, 9.987, 18.738], [5.695, 1.331, 18.541], [5.657, 7.166, 18.614], [1.829, 1.374, 18.696], [1.891, 7.151, 18.647], [7.586, 11.479, 20.094], [7.603, 5.777, 20.031], [3.786, 11.459, 20.109], [3.783, 5.748, 20.056], [7.59, 2.855, 20.042], [7.576, 8.616, 20.175], [3.786, 2.802, 20.017], [3.816, 8.62, 20.113], [5.7, 1.371, 21.512], [5.686, 7.17, 21.565], [1.822, 1.384, 21.536], [1.846, 7.166, 21.536], [5.746, 10.05, 21.653], [5.7, 4.285, 21.484], [1.76, 10.07, 21.585], [1.853, 4.272, 21.461]]}}, {"contact_face": "(110)", "contact_strains_percent": [1.6, -4.2], "area_angstrom2": 88.8, "formula": "In16Pt58Si108", "electron_barrier_eV": 0.62, "hole_barrier_eV": 0.5, "interface_energy_J_per_m2": -0.97, "rough_electron_barriers_at_the_semiconductors_upper_and_lower_faces_from_the_field_in_its_middle_eV": [0.73, 0.52], "depth_of_the_deepest_atom_whose_bonding_differs_from_the_bulks_angstrom": 4.1, "k_mesh": [6, 2, 1], "largest_force_eV_per_angstrom": 0.097, "relaxation_settled": true, "thickest_mixed_layer_angstrom": 5.2, "contact_atoms": 74, "contact_atoms_over_3.6_angstrom_from_the_semiconductors": 20, "structure_from_the_learned_potential": {"lattice_angstrom": [[3.846, 3.846, 0.0], [-11.539, 11.539, 0.0], [3.539, -4.633, 37.577]], "species": ["Pt", "Pt", "Pt", "Pt", "Pt", "Pt", "Pt", "Si", "In", "In", "Si", "Pt", "Si", "In", "In", "Pt", "Si", "Pt", "Pt", "Pt", "Pt", "Pt", "Si", "Si", "Si", "Pt", "Pt", "Pt", "Pt", "Si", "Si", "Si", "Si", "Pt", "Pt", "Pt", "Si", "Si", "Si", "Si", "Si", "Si", "Si", "Si", "Si", "Si", "Si", "Si", "Si", "Si", "Si", "Si", "Si", "Si", "Si", "Si", "Si", "Si", "Si", "Si", "Si", "Si", "Si", "Si", "Si", "Si", "Si", "Si", "Si", "Si", "Si", "Si", "Si", "Si", "Si", "Si", "Si", "Si", "Si", "Si", "Si", "Si", "Si", "Si", "Si", "Si", "Si", "Si", "Si", "Si", "Si", "Si", "Si", "Si", "Si", "Si", "Si", "Si", "Si", "Si", "Si", "Si", "Si", "Si", "Si", "Si", "Si", "Si", "Si", "Si", "Si", "Si", "Si", "Si", "Si", "Si", "Si", "Si", "Si", "Si", "Si", "Si", "Si", "Si", "Pt", "Pt", "Si", "Si", "Pt", "Pt", "Si", "Pt", "In", "Pt", "Si", "Si", "Si", "Pt", "Pt", "Pt", "Si", "Pt", "Pt", "Si", "Pt", "Pt", "Pt", "In", "In", "In", "Si", "Pt", "Pt", "Pt", "Pt", "Pt", "Pt", "Pt", "In", "In", "In", "In", "Pt", "Pt", "Pt", "Pt", "Pt", "Pt", "Pt", "Pt", "Pt", "Pt", "Pt", "Pt", "In", "In", "In", "In", "Pt", "Pt", "Pt", "Pt"], "cartesian_positions_angstrom": [[1.401, 2.475, -16.01], [-8.602, 9.397, -15.702], [-3.073, 3.535, -15.758], [-1.126, 5.384, -15.724], [-6.487, 11.138, -15.539], [-5.552, 6.0, -15.361], [-3.572, 7.836, -15.147], [-0.795, 3.117, -15.031], [-9.05, 11.946, -14.78], [-6.085, 8.688, -14.366], [-1.231, 7.43, -14.47], [-7.079, 13.811, -14.042], [-5.415, 11.997, -13.639], [1.925, 3.729, -13.743], [-3.237, 5.5, -13.64], [0.124, 1.484, -13.532], [-2.939, 9.417, -13.332], [-0.639, 5.289, -12.942], [-8.218, 10.22, -12.697], [-3.51, 11.446, -12.226], [-4.333, 7.741, -12.249], [-1.322, 8.044, -12.14], [-10.274, 11.341, -12.046], [-7.991, 12.689, -12.139], [-0.526, 3.152, -11.939], [-6.159, 11.514, -11.233], [1.819, 5.1, -11.316], [1.52, 2.226, -11.185], [-2.566, 4.045, -11.043], [-0.27, 6.118, -10.748], [-7.592, 9.595, -10.475], [-4.109, 5.851, -10.596], [-3.714, 10.018, -10.359], [-7.462, 14.032, -10.186], [-5.912, 7.956, -9.782], [-2.978, 7.837, -9.786], [0.017, 0.958, -9.854], [-1.917, 5.582, -9.177], [-5.653, 10.254, -9.152], [-9.414, 9.73, -8.925], [1.901, 5.604, -8.89], [-9.383, 13.507, -8.828], [-5.504, 5.701, -8.724], [-1.92, 3.776, -7.619], [-1.988, 7.484, -7.541], [-9.544, 11.582, -7.493], [-5.768, 7.645, -7.436], [1.844, 3.8, -7.42], [-5.734, 11.732, -7.419], [-7.676, 7.698, -6.096], [-7.67, 11.562, -6.098], [-3.846, 3.825, -6.211], [-3.836, 7.694, -6.112], [-11.525, 11.543, -6.148], [-0.072, 3.833, -6.109], [-7.693, 9.616, -4.76], [-7.693, 13.462, -4.76], [-3.846, 5.77, -4.76], [-3.846, 9.616, -4.76], [0.0, 1.923, -4.76], [0.0, 5.77, -4.76], [-5.77, 5.77, -3.4], [-5.77, 9.616, -3.4], [-1.923, 1.923, -3.4], [-1.923, 5.77, -3.4], [-9.616, 9.616, -3.4], [-9.616, 13.462, -3.4], [-5.77, 7.693, -2.04], [-5.77, 11.539, -2.04], [-1.923, 3.846, -2.04], [-1.923, 7.693, -2.04], [-9.616, 11.539, -2.04], [1.923, 3.846, -2.04], [-3.846, 3.846, -0.68], [-3.846, 7.693, -0.68], [-11.539, 11.539, -0.68], [0.0, 3.846, -0.68], [-7.693, 7.693, -0.68], [-7.693, 11.539, -0.68], [-3.846, 5.77, 0.68], [-3.846, 9.616, 0.68], [0.0, 1.923, 0.68], [0.0, 5.77, 0.68], [-7.693, 9.616, 0.68], [-7.693, 13.462, 0.68], [-1.923, 1.923, 2.04], [-1.923, 5.77, 2.04], [-9.616, 9.616, 2.04], [-9.616, 13.462, 2.04], [-5.77, 5.77, 2.04], [-5.77, 9.616, 2.04], [-1.923, 3.846, 3.4], [-1.923, 7.693, 3.4], [-9.616, 11.539, 3.4], [1.923, 3.846, 3.4], [-5.77, 7.693, 3.4], [-5.77, 11.539, 3.4], [-11.539, 11.539, 4.76], [0.0, 3.846, 4.76], [-7.693, 7.693, 4.76], [-7.693, 11.539, 4.76], [-3.846, 3.846, 4.76], [-3.846, 7.693, 4.76], [0.015, 1.91, 6.098], [-0.042, 5.772, 6.164], [-7.672, 9.601, 6.12], [-7.701, 13.47, 6.1], [-3.9, 5.768, 6.147], [-3.762, 9.629, 6.13], [-5.688, 9.653, 7.42], [-1.891, 1.911, 7.454], [1.929, 1.918, 7.466], [-5.779, 13.43, 7.461], [-2.026, 5.742, 7.54], [-5.757, 5.786, 7.642], [-9.479, 11.505, 8.78], [1.793, 3.835, 8.822], [-5.949, 11.494, 8.851], [-1.853, 3.788, 8.907], [-5.781, 7.852, 8.914], [-1.954, 7.639, 8.975], [-7.809, 8.654, 9.713], [-7.651, 15.32, 9.916], [0.023, 6.76, 9.946], [-7.731, 11.082, 10.329], [0.018, 4.183, 10.359], [-4.744, 8.429, 11.026], [-0.364, 1.901, 11.162], [-2.555, 7.658, 11.218], [-4.962, 10.924, 11.242], [-7.943, 13.306, 11.322], [-4.735, 5.95, 11.618], [-2.193, 4.634, 11.937], [-10.091, 11.064, 11.909], [-8.42, 9.366, 12.076], [1.575, 4.83, 12.233], [-6.724, 7.034, 12.278], [-0.178, 6.476, 12.273], [1.558, 2.361, 12.374], [-6.2, 9.229, 13.032], [-1.168, 8.51, 13.633], [-2.682, 6.606, 13.841], [-0.86, 2.04, 13.85], [-10.472, 12.046, 14.053], [-8.718, 10.044, 14.304], [-5.823, 6.8, 14.476], [-2.963, 3.915, 14.573], [-6.574, 11.793, 14.522], [-3.974, 8.842, 14.758], [1.918, 3.427, 14.754], [-0.835, 6.079, 15.269], [-0.546, 3.849, 15.998], [-7.162, 14.37, 15.853], [-9.016, 12.445, 15.883], [-6.274, 9.423, 15.983], [-4.282, 11.329, 16.011], [-1.55, 8.315, 16.103], [1.465, 5.698, 16.181], [-5.521, 6.996, 17.34], [-8.634, 9.987, 17.295], [0.062, 1.348, 17.406], [-2.902, 4.384, 17.502], [-3.757, 9.002, 17.624], [-6.666, 11.892, 17.416], [1.951, 3.26, 17.435], [-0.899, 6.152, 17.705], [-1.322, 8.53, 19.039], [-4.319, 11.407, 18.912], [-7.191, 14.324, 18.779], [1.52, 5.68, 19.006], [-3.21, 6.643, 19.129], [-6.251, 9.484, 18.815], [-9.071, 12.388, 18.838], [-0.448, 3.747, 18.962], [-3.836, 9.15, 20.54], [-6.705, 11.855, 20.345], [1.959, 3.244, 20.205], [-0.595, 5.902, 20.768], [-5.712, 7.131, 20.125], [-8.77, 9.972, 20.143], [0.09, 1.314, 20.318], [-2.726, 4.168, 20.463]]}, "structure_relaxed_in_r2scan": {"lattice_angstrom": [[3.846, 3.846, 0.0], [-11.539, 11.539, 0.0], [3.553, -4.646, 37.592]], "species": ["Pt", "Pt", "Pt", "Pt", "Pt", "Pt", "Pt", "Si", "In", "In", "Si", "Pt", "Si", "In", "In", "Pt", "Si", "Pt", "Pt", "Pt", "Pt", "Pt", "Si", "Si", "Si", "Pt", "Pt", "Pt", "Pt", "Si", "Si", "Si", "Si", "Pt", "Pt", "Pt", "Si", "Si", "Si", "Si", "Si", "Si", "Si", "Si", "Si", "Si", "Si", "Si", "Si", "Si", "Si", "Si", "Si", "Si", "Si", "Si", "Si", "Si", "Si", "Si", "Si", "Si", "Si", "Si", "Si", "Si", "Si", "Si", "Si", "Si", "Si", "Si", "Si", "Si", "Si", "Si", "Si", "Si", "Si", "Si", "Si", "Si", "Si", "Si", "Si", "Si", "Si", "Si", "Si", "Si", "Si", "Si", "Si", "Si", "Si", "Si", "Si", "Si", "Si", "Si", "Si", "Si", "Si", "Si", "Si", "Si", "Si", "Si", "Si", "Si", "Si", "Si", "Si", "Si", "Si", "Si", "Si", "Si", "Si", "Si", "Si", "Si", "Si", "Si", "Pt", "Pt", "Si", "Si", "Pt", "Pt", "Si", "Pt", "In", "Pt", "Si", "Si", "Si", "Pt", "Pt", "Pt", "Si", "Pt", "Pt", "Si", "Pt", "Pt", "Pt", "In", "In", "In", "Si", "Pt", "Pt", "Pt", "Pt", "Pt", "Pt", "Pt", "In", "In", "In", "In", "Pt", "Pt", "Pt", "Pt", "Pt", "Pt", "Pt", "Pt", "Pt", "Pt", "Pt", "Pt", "In", "In", "In", "In", "Pt", "Pt", "Pt", "Pt"], "cartesian_positions_angstrom": [[1.303, 2.391, -15.981], [-8.576, 9.318, -15.724], [-3.026, 3.608, -15.736], [-1.075, 5.471, -15.826], [-6.492, 11.096, -15.555], [-5.566, 6.09, -15.376], [-3.535, 7.882, -15.18], [-0.787, 3.262, -14.915], [-9.08, 11.852, -14.801], [-6.062, 8.681, -14.316], [-1.188, 7.445, -14.482], [-7.071, 13.692, -14.094], [-5.371, 11.889, -13.68], [2.012, 3.531, -13.705], [-3.292, 5.625, -13.656], [0.061, 1.436, -13.548], [-2.81, 9.333, -13.312], [-0.676, 5.21, -13.062], [-8.321, 10.137, -12.683], [-3.525, 11.34, -12.246], [-4.351, 7.946, -12.054], [-1.148, 7.964, -12.156], [-10.328, 11.294, -12.063], [-8.03, 12.63, -12.176], [-0.529, 3.132, -11.961], [-6.206, 11.44, -11.338], [1.867, 5.06, -11.336], [1.501, 2.168, -11.22], [-2.485, 3.95, -10.872], [-0.237, 6.024, -10.814], [-7.662, 9.601, -10.471], [-4.017, 5.824, -10.682], [-3.7, 9.841, -10.412], [-7.509, 14.006, -10.2], [-6.096, 7.925, -9.717], [-2.846, 7.687, -9.697], [0.05, 0.93, -9.787], [-1.787, 5.54, -9.157], [-5.651, 10.223, -9.237], [-9.461, 9.784, -8.899], [1.914, 5.62, -8.895], [-9.4, 13.519, -8.809], [-5.457, 5.725, -8.837], [-1.901, 3.771, -7.589], [-1.965, 7.597, -7.489], [-9.549, 11.601, -7.459], [-5.794, 7.605, -7.413], [1.82, 3.81, -7.43], [-5.738, 11.72, -7.484], [-7.709, 7.688, -6.1], [-7.652, 11.565, -6.107], [-3.825, 3.83, -6.198], [-3.855, 7.702, -6.111], [-11.545, 11.548, -6.146], [-0.068, 3.829, -6.092], [-7.693, 9.616, -4.76], [-7.693, 13.462, -4.76], [-3.846, 5.77, -4.76], [-3.846, 9.616, -4.76], [0.0, 1.923, -4.76], [0.0, 5.77, -4.76], [-5.77, 5.77, -3.4], [-5.77, 9.616, -3.4], [-1.923, 1.923, -3.4], [-1.923, 5.77, -3.4], [-9.616, 9.616, -3.4], [-9.616, 13.462, -3.4], [-5.77, 7.693, -2.04], [-5.77, 11.539, -2.04], [-1.923, 3.846, -2.04], [-1.923, 7.693, -2.04], [-9.616, 11.539, -2.04], [1.923, 3.846, -2.04], [-3.846, 3.846, -0.68], [-3.846, 7.693, -0.68], [-11.539, 11.539, -0.68], [0.0, 3.846, -0.68], [-7.693, 7.693, -0.68], [-7.693, 11.539, -0.68], [-3.846, 5.77, 0.68], [-3.846, 9.616, 0.68], [0.0, 1.923, 0.68], [0.0, 5.77, 0.68], [-7.693, 9.616, 0.68], [-7.693, 13.462, 0.68], [-1.923, 1.923, 2.04], [-1.923, 5.77, 2.04], [-9.616, 9.616, 2.04], [-9.616, 13.462, 2.04], [-5.77, 5.77, 2.04], [-5.77, 9.616, 2.04], [-1.923, 3.846, 3.4], [-1.923, 7.693, 3.4], [-9.616, 11.539, 3.4], [1.923, 3.846, 3.4], [-5.77, 7.693, 3.4], [-5.77, 11.539, 3.4], [-11.539, 11.539, 4.76], [0.0, 3.846, 4.76], [-7.693, 7.693, 4.76], [-7.693, 11.539, 4.76], [-3.846, 3.846, 4.76], [-3.846, 7.693, 4.76], [0.032, 1.909, 6.082], [-0.026, 5.778, 6.16], [-7.686, 9.603, 6.116], [-7.698, 13.474, 6.094], [-3.908, 5.762, 6.143], [-3.773, 9.631, 6.128], [-5.714, 9.668, 7.403], [-1.857, 1.921, 7.439], [1.942, 1.956, 7.457], [-5.79, 13.448, 7.478], [-2.022, 5.752, 7.516], [-5.778, 5.769, 7.639], [-9.513, 11.554, 8.759], [1.811, 3.871, 8.817], [-6.019, 11.475, 8.866], [-1.815, 3.808, 8.863], [-5.851, 7.852, 8.852], [-1.948, 7.622, 8.978], [-7.871, 8.649, 9.698], [-7.638, 15.399, 9.964], [0.066, 6.779, 9.868], [-7.806, 11.075, 10.36], [0.03, 4.258, 10.368], [-4.848, 8.275, 11.003], [-0.368, 2.009, 11.176], [-2.703, 7.507, 11.208], [-4.972, 10.921, 11.25], [-7.976, 13.289, 11.249], [-4.907, 5.756, 11.476], [-2.201, 4.76, 11.903], [-10.168, 10.964, 12.009], [-8.426, 9.318, 12.094], [1.558, 4.932, 12.221], [-6.756, 6.925, 12.323], [-0.166, 6.628, 12.211], [1.58, 2.39, 12.347], [-6.181, 9.146, 12.97], [-1.109, 8.585, 13.646], [-2.592, 6.641, 13.896], [-0.825, 2.033, 13.862], [-10.458, 12.07, 14.107], [-8.685, 10.023, 14.306], [-5.858, 6.789, 14.514], [-2.921, 3.934, 14.566], [-6.565, 11.788, 14.536], [-3.968, 8.795, 14.819], [1.949, 3.423, 14.757], [-0.761, 6.116, 15.296], [-0.505, 3.869, 15.984], [-7.134, 14.356, 15.862], [-9.005, 12.435, 15.917], [-6.271, 9.424, 15.973], [-4.299, 11.33, 16.052], [-1.487, 8.342, 16.122], [1.524, 5.711, 16.192], [-5.528, 7.02, 17.368], [-8.615, 9.969, 17.332], [0.114, 1.336, 17.424], [-2.878, 4.381, 17.496], [-3.721, 9.0, 17.627], [-6.66, 11.878, 17.475], [1.988, 3.267, 17.442], [-0.875, 6.139, 17.706], [-1.297, 8.505, 19.035], [-4.311, 11.375, 18.971], [-7.166, 14.319, 18.8], [1.555, 5.686, 18.993], [-3.191, 6.62, 19.118], [-6.233, 9.456, 18.855], [-9.052, 12.396, 18.873], [-0.416, 3.736, 18.946], [-3.826, 9.088, 20.554], [-6.665, 11.812, 20.397], [1.975, 3.269, 20.212], [-0.562, 5.894, 20.762], [-5.696, 7.08, 20.133], [-8.769, 9.962, 20.174], [0.098, 1.319, 20.342], [-2.659, 4.14, 20.495]]}}], "notes_on_the_results": {"notes": ["the chemical potentials given are in the middle of the range that the two crystals allow; the search could add or remove atoms at those, as if from a reservoir, and the interface energy includes what that gained; had the two crystals been their only source, with pure elements left over, the same cells would give about −0.9 J/m², or less if those elements reacted in turn", "in all of its cells the two crystals have mixed, so the interface isn't abrupt: the barrier there is that of the mixed layer found, and not of the contact's own crystal and face, and the interface energy includes the heat of that reaction, as far as this thin cell and short search let it go"]}, "run_times": ["structure search with the learned potential PET-MAD, 4 runs (143 to 187 atoms): 600 to 838 s each on 16 vCPUs (AMD EPYC, Intel Xeon).", "r²SCAN relaxation in our DFT code, 4 runs (143 to 187 atoms): 142 to 1,125 s each on 16 vCPUs (AMD EPYC).", "r²SCAN single point in our DFT code (143 atoms): 855 s on 16 vCPUs (AMD EPYC).", "r²SCAN single point in our DFT code, 3 runs (160 to 187 atoms): 146 to 264 s each on 16 vCPUs (AMD EPYC)."]}